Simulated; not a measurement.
{"formula": "Ca3Pd8In", "space_group": "R3m", "property": "relaxed structure and formation energy", "method": {"name": "r²SCAN", "program": "dft", "known_error": "On alloys and other crystals with few anions or none in our tests, it missed measured formation enthalpies by 0.05 eV per atom and volumes by 1.5% on average. Its competing phases and elements may have used any of our builds. Put on one zero, their energies agreed within 0.13 meV per atom in nine of ten, but about one magnetic run in fifty ended in another state."}, "notes": ["A learned potential took the relaxation's first steps, and DFT finished it. No distortion of lower symmetry was looked for, except any that an order of spins or orbitals brings, so the crystal may be unstable against one.", "The hull is built from a list of measured and predicted phases of these elements, in the same method. Most of those were relaxed by a learned potential and then loosely by DFT, which in a few left the potential's cell as it was.", "In our tests the cohesive energies of 22 transition metals missed by 0.4 eV per atom on average, and a compound carries its elements' errors in proportion.", "The states at the Fermi level are averaged over about 0.1 eV.", "A label such as Ca1 counts that element's sites, in the structure's order.", "The formation energy is relative to fcc Ca, fcc Pd (ferromagnetic in r²SCAN, unlike the real metal; the moments lower that metal by about 10 meV per Pd atom) and tetragonal In.", "Our list of phases has no other structure of this formula, so none was compared."], "structure": {"cell": {"a": 5.383, "c": 26.436}, "sites": [["Ca", "3a", 0, 0, 0], ["Ca", "3a", 0, 0, 0.1276], ["Ca", "3a", 0, 0, 0.5071], ["Pd", "3a", 0, 0, 0.3153], ["Pd", "3a", 0, 0, 0.8156], ["Pd", "9b", 0.1665, 0.8335, 0.8996], ["Pd", "9b", 0.1676, 0.8324, 0.3982], ["In", "3a", 0, 0, 0.6295]], "relaxed_in": "r²SCAN", "before_relaxation": {"source": "a calculated one from the Alexandria database", "space_group": "R3m", "cell": {"a": 5.434, "c": 26.655}, "sites": [["Ca", "3a", 0, 0, 0], ["Ca", "3a", 0, 0, 0.1274], ["Ca", "3a", 0, 0, 0.507], ["Pd", "3a", 0, 0, 0.3152], ["Pd", "3a", 0, 0, 0.8156], ["Pd", "9b", 0.1665, 0.8335, 0.8994], ["Pd", "9b", 0.1675, 0.8325, 0.3982], ["In", "3a", 0, 0, 0.629]]}}, "values": {"formation_energy_eV_per_atom": -0.641, "energy_above_hull_meV_per_atom": 37, "cohesive_energy_eV_per_atom": 4.1, "band_gap_eV": 0.0, "states_at_fermi_level_per_eV_per_atom": 0.42, "unenhanced_sommerfeld_coefficient_mJ_per_K2_per_mol_of_atoms": 0.98, "density_g_per_cm3": 8.16, "volume_Å3_per_atom": 18.43, "magnetic_order": "none", "dimensions_of_bonding": 3, "is_polar": true, "nearest_neighbours_Å": {"Pd–Pd": 2.68, "Ca–Pd": 3.07, "Pd–In": 3.11}, "neighbours": {"Ca1": "12 Pd (3 at 3.07, 3 at 3.14 and 6 at 3.19 Å), 3 In at 3.26 Å and 1 Ca at 3.37 Å", "Ca2": "12 Pd (9 at 3.16 and 3 at 3.19 Å) and 4 Ca (3 at 3.34 and 1 at 3.37 Å)", "Ca3": "12 Pd (6 at 3.11, 3 at 3.18 and 3 at 3.28 Å), 1 In at 3.23 Å and 3 Ca at 3.34 Å", "Pd1": "6 Pd (3 at 2.68 and 3 at 2.69 Å), 3 Ca at 3.14 Å and 3 In at 3.15 Å [icosahedron]", "Pd2": "6 Pd at 2.71 Å and 6 Ca (3 at 3.16 and 3 at 3.18 Å) [icosahedron]", "Pd3": "6 Pd (1 at 2.68, 4 at 2.69 and 1 at 2.71 Å), 4 Ca (1 at 3.07, 2 at 3.11 and 1 at 3.19 Å) and 2 In at 3.17 Å [icosahedron]", "Pd4": "6 Pd (2 at 2.68, 1 at 2.69 and 3 at 2.71 Å), 1 In at 3.11 Å and 5 Ca (2 at 3.16, 2 at 3.19 and 1 at 3.28 Å) [icosahedron]", "In": "12 Pd (3 at 3.11, 3 at 3.15 and 6 at 3.17 Å) and 4 Ca (1 at 3.23 and 3 at 3.26 Å)"}, "lowest_mixture_of_other_formulas": [{"formula": "CaPd2", "space_group": "Fd-3m", "share_of_atoms": 0.75, "formation_energy_eV_per_atom": -0.716, "structure_is_from": "the Materials Project"}, {"formula": "Pd2In", "space_group": "Pnma", "share_of_atoms": 0.25, "formation_energy_eV_per_atom": -0.566, "structure_is_from": "the Materials Project"}], "energy_above_that_mixture_meV_per_atom": 37}, "notes_on_the_results": {"notes": ["The relaxed crystal is itself among the listed phases, one from Alexandria.", "No lower state came from starting with parallel spins."]}, "run_times": {"relaxation_and_ground_state": ["The learned potential PET-MAD, first guess at the structure, which DFT may not use (12 atoms): 11 s on 4 vCPUs (AMD EPYC).", "r²SCAN single point, 5 runs (12 atoms): from 14 s (49 k-points, spin-polarised) to 33 s (500 k-points) on 4 vCPUs (AMD EPYC), summing to 1.9 min.", "r²SCAN relaxation (12 atoms, 196 k-points, 4 steps): 11 s on 16 vCPUs (AMD EPYC).", "r²SCAN single point with band energies (12 atoms, 242 k-points, bands at 98 k-points): 19 s on 16 vCPUs (AMD EPYC).", "Together these used 16 vCPU-minutes."]}}